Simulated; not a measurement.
{"property": "binding energies and charge levels of a defect pair", "host": "diamond", "formula": "C", "space_group": "Fd-3m", "defect": "Mg on a site of C next to S on a site of C", "symbol": "Mg_C–S_C", "method": "The defects' values and the gaps are calculated by DFT, and not measured. The main ones are the hybrid HSE06's, with r²SCAN's beside them where those were obtained. The program is the DFT code, a plane-wave PAW code, at 420 eV, with one mean-value k-point in each supercell. In every functional the cell is held at r²SCAN's lattice, and the host's sites and the distances between them are r²SCAN's. At each charge r²SCAN relaxed many starts in the small cell (sites, bonds made or broken, spins and random moves), and the best of those in the main cell. HSE06 then relaxed the best few at the charges that might be stable, with further starts where a carrier might settle on one atom. In the main cell the lowest states' energies add r²SCAN's change from that k-point to a 2×2×2 mesh. Charged cells have Kumagai and Oba's correction (Phys. Rev. B 89, 195205), by our own code, with the static permittivity. Band edges are the perfect crystal's in the same functional, a hybrid's from a coarse mesh plus r²SCAN's change to a fine one, and they aren't shifted to the measured gap. As a check of the size, r²SCAN's lowest structures were relaxed again in the large cell. There is no spin–orbit coupling, dispersion term or vibrational energy. Each run's spin is collinear and fixed. Open shells with no net spin were tried only on dangling bonds in a covalent crystal, or where some moments had turned over by themselves. Holes on separate anions were mostly tried only with parallel spins, so their net spin is undecided.", "known_error": "Against 60 measured levels of pairs, most of them in Si and none a deep one in an oxide, this method's HSE06 missed by 0.09 eV on average and by at most 0.42, so close levels or spins may be in the wrong order, and 14 of the 60 came out metastable or at or beyond a band's edge. Against 18 measured binding energies HSE06 missed by 0.21 eV on average and by at most 0.74, nearly always binding too strongly. Other functionals' values weren't checked against measurements. Levels in wide-gap oxides and nitrides are probably less sure, since they move with the share of exact exchange. The large cell moved about 95% of r²SCAN's levels and bindings by 0.09 eV or less, though it tends to move a layered host's further. Searching 61 defects again, with three times the random moves, found a lower state in HSE06 for 5 of them, by 0.2 to 0.5 eV, and at 7 of 183 stable charges.", "definitions": "The two parts are nearest neighbours of their kinds of site, and an interstitial lies beside its partner or on an atom beside it. A binding energy is the separate parts' energy less the pair's, so it's positive where they attract. At a fixed charge the parts share it in the cheapest way that their counted states allow, which may leave a hole (h⁺) or an electron (e⁻) to the crystal. At a given Fermi level each has its own stable charge, and electrons come and go at that level. A neutral defect is the lowest of its neutral state and its charged ones with their carriers given to the crystal, at the band's edge or self-trapped. Each charge has the lowest sites, shape and spin that were found for it, so a level may join states on unlike sites. Levels are thermodynamic. Stable charges, structures and unlabelled values are HSE06's. A level at or just beyond an edge is of a localised state, and may lie inside the real gap, above all where HSE06's is too narrow. Another functional's values are for the same charges, from its own valence band, and may lie outside its own gap. They're left out where no such state was obtained in it, or its lowest isn't counted. A state isn't counted if a carrier has over 30% of its weight spread on the far half of the atoms, so shallow, hydrogen-like levels are missing, and such a donor or acceptor shows as charged across the gap. Nor is one in which the host breaks down at an extreme charge, by joining its anions with more holes than the parts bring or by further atoms leaving their sites, though most that have a milder charge's shape do count, as do most pairs with v_O at +2. Such states weren't searched in full. A state's energy is its cell's less the perfect cell's, with its electrons exchanged at the valence band's top and no reservoir for its atoms. Its nearest atoms are in Å from its middle. An atom's moment is the spin in its share of the cell, which can be a neighbour's dangling bond's. A small v is a vacancy.", "notes_with_values_in_HSE06_unless_they_name_another_method": ["Some of these results are doubtful; see the notes after them."], "band_gap_eV": {"HSE06": 5.3, "r2SCAN": 4.36}, "binding_energies": {"at_fixed_charge": [{"reaction": "Mg_C(0) + S_C(+2) → Mg_C–S_C(+2)", "binding_eV": {"HSE06": 2.46, "r2SCAN": 2.45, "r2SCAN_in_the_large_cell": 2.47}}, {"reaction": "Mg_C(-1) + S_C(+2) → Mg_C–S_C(+1)", "binding_eV": {"HSE06": 4.24, "r2SCAN": 4.36, "r2SCAN_in_the_large_cell": 4.4}}, {"reaction": "Mg_C(-1) + S_C(+1) → Mg_C–S_C(0)", "binding_eV": {"HSE06": 5.66, "r2SCAN": 5.5, "r2SCAN_in_the_large_cell": 5.54}}, {"reaction": "Mg_C(-2) + S_C(0) → Mg_C–S_C(-2)", "binding_eV": {"HSE06": 1.86, "r2SCAN": 2.02, "r2SCAN_in_the_large_cell": 2.0}}], "by_fermi_level_in_HSE06": [{"fermi_level": "the valence band's top", "reaction": "Mg_C(+1) + S_C(+2) + e⁻ → Mg_C–S_C(+2)", "binding_eV": {"HSE06": 1.15}}, {"fermi_level": "mid-gap", "reaction": "Mg_C(-1) + S_C(+1) → Mg_C–S_C(0)", "binding_eV": {"HSE06": 5.66}}, {"fermi_level": "the conduction band's bottom", "reaction": "Mg_C(-2) + S_C(-1) → Mg_C–S_C(-2) + e⁻", "binding_eV": {"HSE06": 1.77}}], "between_neutral_defects_in_HSE06": {"binding_eV": {"HSE06": 7.33}, "with_their_carriers_in_the_crystal": []}, "further_apart_in_r2SCAN": {"charge": 0, "about": "Some pairings beyond nearest neighbours, on the nearest pair's kinds of site, each relaxed once at its spin, with no search. A negative energy means that it's bound more strongly.", "pairings": [{"sites_apart_Å": 2.52, "energy_above_the_nearest_pair_eV": {"r2SCAN": 1.83}}, {"sites_apart_Å": 2.95, "energy_above_the_nearest_pair_eV": {"r2SCAN": 2.75}}, {"sites_apart_Å": 3.56, "energy_above_the_nearest_pair_eV": {"r2SCAN": 3.31}}]}}, "stable_charges_in_HSE06": [2, 1, 0, -2], "charge_transition_levels": [{"transition": "(+2/+1)", "above_valence_band_eV": {"HSE06": 0.32, "r2SCAN": -0.23, "r2SCAN_in_the_large_cell": -0.24}, "below_conduction_band_in_HSE06_eV": 4.99}, {"transition": "(+1/0)", "above_valence_band_eV": {"HSE06": 1.05, "r2SCAN": 0.73, "r2SCAN_in_the_large_cell": 0.72}, "below_conduction_band_in_HSE06_eV": 4.26}, {"transition": "(0/-2)", "above_valence_band_eV": {"HSE06": 5.24, "r2SCAN": 4.63, "r2SCAN_in_the_large_cell": 4.63}, "below_conduction_band_in_HSE06_eV": 0.06}], "levels_of_metastable_charges_between": [{"transition": "(0/-1)", "above_valence_band_eV": {"HSE06": 5.25, "r2SCAN": 4.57, "r2SCAN_in_the_large_cell": 4.52}, "below_conduction_band_in_HSE06_eV": 0.06}, {"transition": "(-1/-2)", "above_valence_band_eV": {"HSE06": 5.24, "r2SCAN": 4.7, "r2SCAN_in_the_large_cell": 4.74}, "below_conduction_band_in_HSE06_eV": 0.07}], "parts_alone": {"Mg_C": {"stable_charges_in_HSE06": [1, 0, -1, -2], "charge_transition_levels": [{"transition": "(+1/0)", "above_valence_band_eV": {"HSE06": 1.32, "r2SCAN": 0.88, "r2SCAN_in_the_large_cell": 0.88}, "below_conduction_band_in_HSE06_eV": 3.99}, {"transition": "(0/-1)", "above_valence_band_eV": {"HSE06": 2.1, "r2SCAN": 1.68, "r2SCAN_in_the_large_cell": 1.69}, "below_conduction_band_in_HSE06_eV": 3.2}, {"transition": "(-1/-2)", "above_valence_band_eV": {"HSE06": 2.92, "r2SCAN": 2.5, "r2SCAN_in_the_large_cell": 2.5}, "below_conduction_band_in_HSE06_eV": 2.38}]}, "S_C": {"stable_charges_in_HSE06": [2, 1, 0, -1], "charge_transition_levels": [{"transition": "(+2/+1)", "above_valence_band_eV": {"HSE06": 2.47, "r2SCAN": 1.88, "r2SCAN_in_the_large_cell": 1.86}, "below_conduction_band_in_HSE06_eV": 2.84}, {"transition": "(+1/0)", "above_valence_band_eV": {"HSE06": 3.76, "r2SCAN": 3.28, "r2SCAN_in_the_large_cell": 3.21}, "below_conduction_band_in_HSE06_eV": 1.54}, {"transition": "(0/-1)", "above_valence_band_eV": {"HSE06": 5.21, "r2SCAN": 4.43, "r2SCAN_in_the_large_cell": 4.38}, "below_conduction_band_in_HSE06_eV": 0.09}]}}, "states": [{"method": "HSE06, with r²SCAN's change to the finer mesh in its energy", "charge": 3, "stable_for_fermi_levels_eV": null, "net_spin_μB": 1, "structure": "One S lies on a 4-fold site of C, with 3 C at 1.72 Å and 1 Mg at 2.23 Å. One Mg lies 0.77 Å from a 4-fold site of C, with 9 C at 1.85 to 2.34 Å and 1 S at 2.23 Å. Those two atoms are 2.23 Å apart. Its largest moments, in μB, are 0.55 on C, 0.53 on C and -0.52 on C. With opposed moments it may be a broken-symmetry stand-in, in which case the true spin state and the gaps to other spins may differ.", "energy_eV": {"HSE06": -2310.126}, "of_which_Kumagai_Oba_correction_eV": 3.09}, {"method": "HSE06, with r²SCAN's change to the finer mesh in its energy", "charge": 2, "stable_for_fermi_levels_eV": [0.0, 0.32], "net_spin_μB": 0, "structure": "One S lies on a 4-fold site of C, with 3 C at 1.71 to 1.73 Å and 1 Mg at 2.21 Å. One Mg lies 0.78 Å from a 4-fold site of C, with 9 C at 1.81 to 2.35 Å and 1 S at 2.21 Å. Those two atoms are 2.21 Å apart. Its largest moments, in μB, are 0.56 on C and -0.55 on C. With opposed moments it may be a broken-symmetry stand-in, in which case the true spin state and the gaps to other spins may differ.", "energy_eV": {"HSE06": -2310.701}, "of_which_Kumagai_Oba_correction_eV": 1.476, "nearest_atoms": ["S -0.65 0.63 -0.63", "Mg 0.65 -0.63 0.63", "C 0.22 1.67 -1.67", "C -1.70 -0.30 -1.64", "C -1.70 1.64 0.30", "C -0.96 -1.22 1.22", "C 1.24 0.97 1.31", "C 1.25 -1.31 -0.97", "C 1.98 -2.05 0.16", "C 1.98 -0.15 2.05", "C 0.08 -2.03 2.03"], "next_state_found": {"method": "HSE06, with r²SCAN's change to the finer mesh in its energy", "higher_by_eV": {"HSE06": 0.0}, "net_spin_μB": 2, "structure": "One S lies on a 4-fold site of C, with 3 C at 1.71 to 1.73 Å and 1 Mg at 2.21 Å. One Mg lies 0.78 Å from a 4-fold site of C, with 9 C at 1.81 to 2.34 Å and 1 S at 2.21 Å. Those two atoms are 2.21 Å apart. Its largest moments, in μB, are 0.57 on C, 0.55 on C and 0.13 on Mg."}}, {"method": "HSE06, with r²SCAN's change to the finer mesh in its energy", "charge": 1, "stable_for_fermi_levels_eV": [0.32, 1.05], "net_spin_μB": 1, "structure": "One Mg lies 0.88 Å from a 4-fold site of C, with 9 C at 1.82 to 2.24 Å and 1 S at 2.17 Å. One S lies on a 4-fold site of C, with 3 C at 1.75 Å and 1 Mg at 2.17 Å. Those two atoms are 2.17 Å apart. Its largest moments, in μB, are 0.20 on C, 0.20 on C, 0.16 on C and 0.10 on S.", "energy_eV": {"HSE06": -2310.382}, "of_which_Kumagai_Oba_correction_eV": 0.437, "nearest_atoms": ["Mg -0.63 0.63 -0.62", "S 0.63 -0.63 0.62", "C 1.72 -1.72 -0.20", "C -0.21 -1.71 1.72", "C 1.71 0.21 1.72", "C -1.13 1.13 1.05", "C 1.05 1.13 -1.12", "C -1.13 -1.05 -1.12", "C -1.94 0.04 -1.94", "C -0.04 1.94 -1.94", "C -1.94 1.94 -0.04"]}, {"method": "HSE06, with r²SCAN's change to the finer mesh in its energy", "charge": 0, "stable_for_fermi_levels_eV": [1.05, 5.24], "net_spin_μB": 0, "structure": "One S lies on a 4-fold site of C, with 3 C at 1.73 Å and 1 Mg at 2.15 Å. One Mg lies 0.79 Å from a 4-fold site of C, with 9 C at 1.80 to 2.30 Å and 1 S at 2.15 Å. Those two atoms are 2.15 Å apart.", "energy_eV": {"HSE06": -2309.334}, "of_which_Kumagai_Oba_correction_eV": 0, "nearest_atoms": ["S 0.62 -0.62 -0.62", "Mg -0.62 0.62 0.62", "C -0.24 -1.68 -1.68", "C 1.68 0.24 -1.68", "C 1.68 -1.68 0.24", "C 0.98 1.20 1.20", "C -1.20 1.20 -0.98", "C -1.20 -0.98 1.20", "C -0.08 1.99 1.99", "C -1.99 1.99 0.08", "C -1.99 0.08 1.99"]}, {"method": "HSE06, with r²SCAN's change to the finer mesh in its energy", "charge": -1, "stable_for_fermi_levels_eV": null, "net_spin_μB": 1, "structure": "One S lies on a 4-fold site of C, with 3 C at 1.70 to 1.90 Å and 1 Mg at 2.12 Å. One Mg lies 0.75 Å from a 4-fold site of C, with 9 C at 1.80 to 2.34 Å and 1 S at 2.12 Å. Those two atoms are 2.12 Å apart. Its largest moments, in μB, are 0.29 on S and 0.25 on C.", "energy_eV": {"HSE06": -2304.088}, "of_which_Kumagai_Oba_correction_eV": 0.152}, {"method": "HSE06, with r²SCAN's change to the finer mesh in its energy", "charge": -2, "stable_for_fermi_levels_eV": [5.24, 5.3], "net_spin_μB": 0, "structure": "One Mg lies 0.99 Å from a 4-fold site of C, with 9 C at 1.81 to 2.34 Å and 1 S at 2.19 Å. One S lies 0.37 Å from a 4-fold site of C, with 4 C at 1.75 to 1.95 Å and 1 Mg at 2.19 Å. Those two atoms are 2.19 Å apart. Of the host's other atoms, these have drawn apart: C–C from 1.54 to 2.50 Å.", "energy_eV": {"HSE06": -2298.851}, "of_which_Kumagai_Oba_correction_eV": 0.915, "nearest_atoms": ["Mg 0.64 -0.64 0.62", "S -0.64 0.64 -0.62", "C -1.87 -0.09 -1.62", "C 0.09 1.87 -1.62", "C 0.58 -0.58 -1.19", "C 1.02 1.07 1.26", "C -1.07 -1.02 1.26", "C 1.95 -1.95 0.40", "C -1.86 1.86 0.27", "C -0.07 -1.83 2.09", "C 1.83 0.07 2.09"], "next_state_found": {"method": "HSE06", "higher_by_eV": {"HSE06": 0.68}, "net_spin_μB": 0, "structure": "One Mg lies 0.72 Å from a 4-fold site of C, with 9 C at 1.80 to 2.38 Å and 1 S at 2.09 Å. One S lies on a 4-fold site of C, with 3 C at 1.68 to 2.09 Å and 1 Mg at 2.09 Å. Those two atoms are 2.09 Å apart."}}, {"method": "HSE06, with r²SCAN's change to the finer mesh in its energy", "charge": -3, "stable_for_fermi_levels_eV": null, "net_spin_μB": 1, "structure": "One S lies 0.30 Å from a 4-fold site of C, with 4 C at 1.68 to 1.91 Å and 1 Mg at 2.10 Å. One Mg lies 0.44 Å from a 4-fold site of C, with 9 C at 1.85 to 2.53 Å and 1 S at 2.10 Å. One C lies 0.83 Å from a 4-fold site of C, with 2 C at 1.31 to 1.39 Å, 1 S at 1.68 Å and 1 Mg at 1.99 Å. A 4-fold site of C is empty, 1.31 Å from the S, 1.15 Å from the Mg and 1.38 Å from the C. Of the host's other atoms, these have drawn apart: C–C from 1.54 to 2.29 Å. Its largest moments, in μB, are 0.34 on C, 0.12 on C and 0.10 on C.", "energy_eV": {"HSE06": -2292.323}, "of_which_Kumagai_Oba_correction_eV": 2.24}], "search": {"charges_tried": [-4, -3, -2, -1, 0, 1, 2, 3, 4], "r2SCAN_relaxations_in_the_small_cell": 445, "r2SCAN_relaxations_in_the_main_cell": 33, "HSE06_relaxations": 14}, "host_crystal": {"lattice": "relaxed in r²SCAN", "primitive_cell_Å": ["0.0000 1.7800 -1.7800", "-1.7800 -1.7800 0.0000", "0.0000 1.7800 1.7800"], "atoms_Å": ["C -1.3350 0.4450 -1.3350", "C -0.4450 1.3350 1.3350"], "static_permittivity_in_r2SCAN_xx_yy_zz": [5.8, 5.8, 5.8], "supercells": {"small": {"atoms": 96, "nearest_image_Å": 8.7}, "main": {"atoms": 216, "nearest_image_Å": 10.7, "matrix": [[-3, 0, 3], [-3, 0, -3], [-3, -6, -3]], "k_point": [0.23, -0.23, -0.25]}, "large": {"atoms": 512, "nearest_image_Å": 14.2}}}, "notes_on_the_results": {"notes_with_values_in_HSE06_unless_they_name_another_method": ["Mg_C–S_C(+2) has another spin within 0.1 eV, so its spin is undecided."]}, "run_times": ["search of many r²SCAN relaxations, four at a time, in the small cell, 13 runs (96 atoms): 291 to 1,396 s each on 16 vCPUs (AMD EPYC).", "r²SCAN relaxation, in the main cell, 37 runs: 29 to 198 s each on 8 vCPUs (AMD EPYC, Intel Xeon).", "HSE06 band edges, in the primitive cell (2 atoms): 8 s on 32 vCPUs (AMD EPYC).", "r²SCAN band edges, in the primitive cell, 2 runs (2 atoms): 6 to 27 s each on 32 vCPUs (AMD EPYC).", "HSE06 relaxation, in the main cell, 15 runs: 4 to 21 s each on one H100.", "r²SCAN single point, in the main cell on 2×2×2 k-points, 24 runs: 34 to 110 s each on 16 vCPUs (AMD EPYC).", "r²SCAN single point, in the main cell, 9 runs: 23 to 55 s each on 8 vCPUs (AMD EPYC).", "r²SCAN relaxation, in the large cell: 44 s on 32 vCPUs (AMD EPYC).", "r²SCAN relaxation, in the large cell, 5 runs: 6 to 11 s each on one H100."]}